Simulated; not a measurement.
{"formula": "Sr6YGa(BO3)6", "space_group": "R-3", "property": "band gap under pressure", "method": {"name": "r²SCAN, from cells of slightly less and more volume with the shape and atoms relaxed, at 0 K", "program": "dft", "known_error": "In our tests of r²SCAN on nine mostly stiff crystals without moments, the gap's dE/d ln V was on average 1.0 eV from the measured one and its dE/dP 7 meV per GPa, though a soft crystal's error per GPa can be many times that."}, "notes": ["The remaining notes are on the crystal's structure and ground state.", "The gap in r²SCAN is typically 20 to 30% too narrow, by our tests."], "structure": {"cell": {"a": 12.189, "c": 9.134}, "sites": [["Sr", "18f", 0.0422, 0.4715, 0.305], ["Y", "3a", 0, 0, 0], ["Ga", "3b", 0, 0, 0.5], ["B", "18f", 0.057, 0.1919, 0.2419], ["O", "18f", 0.0071, 0.2629, 0.1913], ["O", "18f", 0.0323, 0.8714, 0.1511], ["O", "18f", 0.0433, 0.1563, 0.388]], "relaxed_in": "r²SCAN", "starting_structure": "a calculated one from the Materials Cloud three-dimensional crystals database, as copied in the data set Massive Atomic Diversity"}, "values": {"gap_slope_with_pressure_meV_per_GPa": 82.2, "gap_slope_with_log_volume_eV": -7.35, "least_direct_gap_slope_with_log_volume_eV": -7.63, "hydrostatic_bulk_modulus_GPa": 89.3}, "ground_state": {"method": "r²SCAN", "program": "dft", "energy_above_hull_meV_per_atom": 0, "band_gap_eV": 5.42, "magnetic_order": "none"}, "notes_on_the_results": {"notes": ["With 2% less and more volume (steps of 0.02 in ln V), and the shape and atoms relaxed, the pressure changes by +1.89 and −1.69 GPa, which is a bulk modulus of 89.3 GPa. Each 1% of volume changes a by 0.40% and c by 0.19%.", "The r²SCAN gap changes by +146 meV when squeezed and by −148 meV when stretched, so dE/d ln V is −7.35 eV and dE/dP is 82.2 meV per GPa.", "The least direct gap changes by +152 meV when squeezed and by −153 meV when stretched, so its dE/d ln V is −7.63 eV and its dE/dP is 85.4 meV per GPa."]}, "run_times": {"this_property": ["r²SCAN relaxation in a fixed cell, 5 runs (32 atoms, 100 k-points): from 10 s (1 step) to 25 s (5 steps) on 16 vCPUs (AMD EPYC), summing to 91 s.", "r²SCAN single point with band energies, 3 runs (32 atoms, 3×3×3 k-mesh): from 7 s (bands at 15 k-points) to 10 s (bands at 29 k-points) on 16 vCPUs (AMD EPYC), summing to 25 s.", "Together these used 31 vCPU-minutes."]}}